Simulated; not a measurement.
{"formula": "Mg3Ga8", "space_group": "Immm", "property": "optical response and colour of a metal", "method": {"name": "r²SCAN", "program": "dft", "known_error": "In our tests on 21 metals, its reflectance near 633 nm missed the measured one by 4 percentage points in the median, but by 19 to 28 in copper, TiN and AuAl₂, and in an earlier test by 38 in VN."}, "notes": ["The spectrum is that of independent particles, without local fields or spin–orbit coupling. The free electrons' damping isn't calculated, but taken as 0.1 eV. The transitions between bands are smeared by 0.1 eV, and their lifetimes, which would smooth peaks and dips, are left out.", "A reflectance is a flat surface's at normal incidence, and the colour is that of its mirror reflection in daylight. They and ε are means over polarisations. The film is free-standing and has that mean ε, and the sunlight is AM1.5G. The sphere is far smaller than the wavelength, and a value for a range is a mean over photon energy. The dip is the lowest clear local minimum from 390 to 750 nm, and its place is only rough.", "The lowest plasmon is taken as the first energy at which ε₁ rises through zero with an ε₂ under 2, or under 5 if that zero is sharp. The strongest peak of energy loss can lie far higher. Over 8 eV ε₁ often grazes zero, so the plasmon can be many eV wide, and another zero could have counted. Its energy hasn't been tested against measurement."], "structure": {"cell": {"a": 3.989, "b": 4.136, "c": 25.892}, "sites": [["Mg", "2a", 0, 0, 0], ["Mg", "4j", 0.5, 0, 0.3684], ["Ga", "4i", 0, 0, 0.2528], ["Ga", "4i", 0, 0, 0.4539], ["Ga", "4j", 0.5, 0, 0.0945], ["Ga", "4j", 0.5, 0, 0.188]], "relaxed_in": "r²SCAN", "starting_structure": "a guess, made by putting other elements into another crystal's structure, and relaxing or resizing it with learned potentials"}, "values": {"unscreened_plasma_energy_of_free_electrons_eV": 5.95, "least_unscreened_plasma_energy_over_polarisations_eV": 3.6, "polarisation_of_plasmon_and_onset": "along a", "lowest_plasmon_eV": 13.62, "interband_onset_eV": null, "reflectance_percent": {"450 nm": 69, "550 nm": 64, "633 nm": 63, "650 nm": 63}, "permittivity_at_633_nm": {"ε1": -0.68, "ε2": 32}, "dip_in_reflectance": {"wavelength_nm": 740, "reflectance_percent": 61}, "interband_ε2": {"0.5 eV": 44, "0.75 eV": 40, "1 eV": 37, "1.25 eV": 29, "1.5 eV": 29, "2 eV": 31, "3 eV": 21, "5 eV": 3.9}, "plasmonic_quality_−ε1/ε2_at_633_nm": 0.02, "colour_CIELAB": {"L*": 84, "a*": 0, "b*": -4, "C*": 4}, "sunlight_absorbed_by_an_opaque_piece_percent": 31, "daylight_through_a_10_nm_film_percent": 11, "width_of_hyperbolic_range_eV": 0.0, "absorption_of_a_small_sphere_in_water_um2_per_um3": {"400 to 700 nm": 9.2, "700 to 1350 nm": 4.0}, "mean_interband_ε2_from_800_to_2500_nm": 35}, "ground_state": {"method": "r²SCAN", "program": "dft", "energy_above_hull_meV_per_atom": 94, "magnetic_order": "none"}, "notes_on_the_results": {"notes": ["The free electrons' plasma energy is 5.95 eV (7.3 along a, 6.3 along b and 3.6 along c). The plasmon is given for light polarised along a, where the crystal conducts best. With the transitions between bands, the lowest plasmon lies at 13.62 eV, where that polarisation's ε₁ rises through zero and ε₂, with the free electrons' part, is 0.12.", "Up to 8 eV, the mean ε₂ of the transitions between bands has a local peak of 38 at 2.3 eV. For light polarised along a, the ε₂ of the transitions between bands is already over 1 at 0.3 eV, the lowest energy that is looked at, so no onset is given. A clear window, in which it stays under 1 just above the plasmon, is looked for only where the plasmon lies under 5 eV.", "At 633 nm, by axis, ε is −9.1 + 16i along a, 11 + 33i along b and −4.4 + 46i along c. Depending on the polarisation, it reflects 64% along a, 58% along b and 68% along c, a contrast of 10 points.", "The absorption of a small sphere of it in water has no strong, clear peak between 0.5 and 5 eV, but rises to 58 μm² per μm³ by 5 eV. The sphere's plasmon needs ε₁ near −3.5 and a small ε₂.", "From 0.47 eV to 2.28 eV, ε₁ is negative for one polarisation and positive for another. But to count as hyperbolic it has to be larger in size than ε₂ in both, and no such range is 0.05 eV wide. Within that stretch it comes nearest at 0.76 eV, where ε is −98 + 43i along a, −54 + 46i along b and 38 + 56i along c."]}, "run_times": {"this_property": ["r²SCAN single point with independent-particle optics (11 atoms, 288 k-points, 132 bands, k·p interpolation between the k-points): 2.9 min on 4 vCPUs (Intel Xeon)."]}}